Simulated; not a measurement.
{"formula": "Cr5Ge3", "space_group": "I4/mcm", "property": "formation and cohesive energy", "units": {"formation energy": "eV per atom", "cohesive energy": "eV per atom"}, "notes": ["These energies are for 0 K, without zero-point motion, and without spin–orbit coupling unless their method names it.", "The starting structure is a calculated one from the Materials Project, with 16 atoms in the primitive cell.", "Each ground state has the lowest of a few collinear magnetic orders, which needn't be the real crystal's.", "A method without structure_from relaxed the crystal itself. Its time sums all of its runs on this crystal, with any search of magnetic orders. A method with structure_from starts from that ground state, whose runs its time leaves out, and so does one with relaxed_again_from, which then relaxes the crystal by its own method. Runs on elements and free atoms, which many crystals share, are mostly left out too. Machines differ, so like runs' times can differ severalfold. K-points are counted before symmetry."], "calculated": {"learned potentials": [{"method": "MACE-MPA-0 (a learned potential that was trained on PBE), at its own relaxed structure and not DFT's", "program": "UPET 0.3.1; MACE 0.3.16; ASE 3.30", "values": {"formation energy": 0.01}, "vCPU_hours": 0.33, "longest_run": "The learned potentials MACE-MPA-0, PET-MAD, PET-OMat and PET-OMATPES, relaxation in each (76 atoms): 84 s on 4 vCPUs (AMD EPYC)", "time_is_shared_with": ["PET-OMATPES", "PET-OMat"]}, {"method": "PET-OMat (a learned potential that was trained on PBE), at its own relaxed structure and not DFT's", "program": "UPET 0.3.1; MACE 0.3.16; ASE 3.30", "values": {"formation energy": 0.008}, "vCPU_hours": 0.33, "longest_run": "The learned potentials MACE-MPA-0, PET-MAD, PET-OMat and PET-OMATPES, relaxation in each (76 atoms): 84 s on 4 vCPUs (AMD EPYC)", "time_is_shared_with": ["PET-OMATPES", "MACE-MPA-0"]}, {"method": "PET-OMATPES (a learned potential that was trained on r²SCAN), at its own relaxed structure and not DFT's", "program": "UPET 0.3.1; MACE 0.3.16; ASE 3.30", "notes": ["In our tests against r²SCAN, PET-OMATPES's formation energies were typically 0.2 eV too low for each Cr (with a scatter of 0.15)."], "values": {"formation energy": -0.108}, "vCPU_hours": 0.33, "longest_run": "The learned potentials MACE-MPA-0, PET-MAD, PET-OMat and PET-OMATPES, relaxation in each (76 atoms): 84 s on 4 vCPUs (AMD EPYC)", "time_is_shared_with": ["PET-OMat", "MACE-MPA-0"]}], "the local density approximation": [{"method": "LDA", "program": "our DFT code", "notes": ["Its PAW files were made for PBE, and in tests two programs' LDA formation energies typically differed by 0.01 eV per atom, and by 0.02 in oxides."], "values": {"formation energy": -0.044}, "magnetic_order": "none", "vCPU_hours": 1.3, "longest_run": "Our DFT code, LDA single point (16 atoms, 160 k-points, spin-polarised, light settings): 97 s on 4 vCPUs (Intel Xeon)"}], "GGAs": [{"method": "AM05", "program": "VASP 6.6.1", "values": {"formation energy": -0.057}, "magnetic_order": "none"}, {"method": "BLYP", "program": "our DFT code", "values": {"formation energy": 0.176}, "magnetic_order": "antiferromagnetic", "vCPU_hours": 49, "longest_run": "Our DFT code, BLYP single point (16 atoms, 160 k-points, spin-polarised, light settings): 6.7 min on 32 vCPUs (Intel Xeon)"}, {"method": "PBE", "program": "VASP 6.6.1", "values": {"formation energy": 0.023}, "magnetic_order": "antiferromagnetic"}, {"method": "PBE", "program": "our DFT code", "values": {"formation energy": 0.019}, "magnetic_order": "antiferromagnetic", "vCPU_hours": 60, "longest_run": "Our DFT code, PBE single point (16 atoms, 160 k-points, spin-polarised, light settings): 14 min on 16 vCPUs (Intel Xeon)"}, {"method": "PBEsol", "program": "our DFT code", "values": {"formation energy": -0.04}, "magnetic_order": "none", "vCPU_hours": 2.3, "longest_run": "Our DFT code, PBEsol single point (32 atoms, 80 k-points, spin-polarised, light settings): 95 s on 4 vCPUs (Intel Xeon)"}, {"method": "PBEsol", "program": "VASP 6.6.1", "values": {"formation energy": -0.038}, "magnetic_order": "none"}, {"method": "revPBE", "program": "our DFT code", "values": {"formation energy": 0.027}, "magnetic_order": "antiferromagnetic", "vCPU_hours": 59, "longest_run": "Our DFT code, revPBE single point (16 atoms, 160 k-points, spin-polarised, light settings): 20 min on 16 vCPUs (AMD EPYC)"}, {"method": "RPBE", "program": "our DFT code", "values": {"formation energy": 0.023}, "magnetic_order": "antiferromagnetic", "vCPU_hours": 60, "longest_run": "Our DFT code, RPBE single point (16 atoms, 160 k-points, spin-polarised, light settings): 13 min on 16 vCPUs (AMD EPYC)"}], "GGAs with dispersion forces": [{"method": "BEEF-vdW", "program": "VASP 6.6.1", "values": {"formation energy": 0.034}, "magnetic_order": "antiferromagnetic"}, {"method": "optB86b-vdW", "program": "VASP 6.6.1", "values": {"formation energy": 0.006}, "magnetic_order": "antiferromagnetic, undecided"}, {"method": "optB88-vdW", "program": "VASP 6.6.1", "values": {"formation energy": 0.06}, "magnetic_order": "antiferromagnetic"}, {"method": "PBE+D3", "program": "our DFT code", "values": {"formation energy": -0.041}, "magnetic_order": "antiferromagnetic, undecided", "vCPU_hours": 3.6, "longest_run": "Our DFT code, PBE+D3 relaxation (16 atoms, 648 k-points, spin-polarised, 7 steps): 4.1 min on 16 vCPUs (Intel Xeon)"}, {"method": "rev-vdW-DF2", "program": "VASP 6.6.1", "values": {"formation energy": 0.02}, "magnetic_order": "antiferromagnetic, undecided"}, {"method": "revPBE+D3", "program": "our DFT code", "values": {"formation energy": -0.084}, "magnetic_order": "antiferromagnetic, undecided", "vCPU_hours": 2.6, "longest_run": "Our DFT code, revPBE+D3 single point (32 atoms, 80 k-points, spin-polarised, light settings): 3.1 min on 4 vCPUs (Intel Xeon)"}, {"method": "rVV10", "program": "VASP 6.6.1", "values": {"formation energy": 0.106}, "magnetic_order": "antiferromagnetic"}, {"method": "vdW-DF-cx", "program": "VASP 6.6.1", "values": {"formation energy": -0.026}, "magnetic_order": "antiferromagnetic, undecided"}, {"method": "vdW-DF2", "program": "VASP 6.6.1", "values": {"formation energy": 0.245}, "magnetic_order": "ferrimagnetic"}, {"method": "vdW-DF3-opt2", "program": "VASP 6.6.1", "values": {"formation energy": 0.017}, "magnetic_order": "antiferromagnetic, undecided"}, {"method": "BEEF-vdW, with its ensemble's spread", "program": "VASP 6.6.1", "relaxed_again_from": "r²SCAN", "magnetic_order_of_its_ground_state": "antiferromagnetic", "uncertainty_of_the_calculation": {"formation energy": 0.12}, "values": {"formation energy": 0.042}}], "meta-GGAs": [{"method": "MS2", "program": "VASP 6.6.1", "notes": ["In our tests on magnetic metals, MS2's runs in VASP on one structure settled in states up to 0.17 eV per atom apart."], "values": {"formation energy": -0.005}, "magnetic_order": "antiferromagnetic"}, {"method": "revTPSS", "program": "VASP 6.6.1", "notes": ["In our tests this functional took one or more elements, which it isn't run on, to energies that seem too low by over 0.1 eV per atom. A compound could do the same."], "values": {"formation energy": -0.069}, "magnetic_order": "antiferromagnetic"}, {"method": "r²SCAN", "program": "our DFT code", "values": {"formation energy": -0.012, "cohesive energy": 3.65}, "magnetic_order": "antiferromagnetic", "vCPU_hours": 20, "longest_run": "Our DFT code, r²SCAN single point (32 atoms, 80 k-points, spin-polarised, light settings): 15 min on 16 vCPUs (Intel Xeon Platinum 8488C)"}, {"method": "r²SCAN", "program": "VASP 6.6.1", "values": {"formation energy": -0.017, "cohesive energy": 3.64}, "magnetic_order": "antiferromagnetic"}, {"method": "r²SCAN+D3", "program": "our DFT code", "values": {"formation energy": -0.025}, "magnetic_order": "antiferromagnetic", "vCPU_hours": 49, "longest_run": "Our DFT code, r²SCAN+D3 single point (16 atoms, 160 k-points, spin-polarised, light settings): 8.8 min on 32 vCPUs (Intel Xeon)"}, {"method": "r²SCAN+D4", "program": "our DFT code", "values": {"formation energy": -0.057}, "magnetic_order": "antiferromagnetic", "vCPU_hours": 33, "longest_run": "Our DFT code, r²SCAN+D4 single point (16 atoms, 160 k-points, spin-polarised, light settings): 6.2 min on 16 vCPUs (Intel Xeon)"}, {"method": "r²SCAN+rVV10", "program": "our DFT code", "values": {"formation energy": -0.023, "cohesive energy": 3.89}, "magnetic_order": "antiferromagnetic", "vCPU_hours": 51, "longest_run": "Our DFT code, r²SCAN+rVV10 single point (32 atoms, 80 k-points, spin-polarised, light settings): 16 min on 16 vCPUs (Intel Xeon)"}, {"method": "SCAN", "program": "VASP 6.6.1", "values": {"formation energy": -0.01}, "magnetic_order": "antiferromagnetic"}], "hybrid functionals": [{"method": "B3LYP", "program": "our DFT code", "values": {"formation energy": 0.06}, "magnetic_order": "antiferromagnetic", "vCPU_hours": 32, "longest_run": "Our DFT code, B3LYP relaxation (16 atoms, 45 k-points, spin-polarised, 8 steps): 27 min on 16 vCPUs (AMD EPYC)", "notes_on_the_results": {"notes": ["Its relaxed structure has space group I-4c2."]}}, {"method": "HSE06", "program": "our DFT code", "values": {"formation energy": -0.065}, "magnetic_order": "antiferromagnetic", "vCPU_hours": 25, "longest_run": "Our DFT code, r²SCAN single point (32 atoms, 80 k-points, spin-polarised, light settings): 15 min on 16 vCPUs (Intel Xeon Platinum 8488C)"}, {"method": "HSE06+D3", "program": "our DFT code", "values": {"formation energy": -0.094}, "magnetic_order": "antiferromagnetic", "vCPU_hours": 63, "longest_run": "Our DFT code, r²SCAN+rVV10 single point (32 atoms, 80 k-points, spin-polarised, light settings): 16 min on 16 vCPUs (Intel Xeon)"}, {"method": "HSEsol", "program": "our DFT code", "values": {"formation energy": -0.065}, "magnetic_order": "antiferromagnetic", "vCPU_hours": 25, "longest_run": "Our DFT code, r²SCAN single point (32 atoms, 80 k-points, spin-polarised, light settings): 15 min on 16 vCPUs (Intel Xeon Platinum 8488C)"}, {"method": "PBE0", "program": "our DFT code", "values": {"formation energy": -0.049}, "magnetic_order": "antiferromagnetic", "vCPU_hours": 28, "longest_run": "Our DFT code, PBE0 relaxation (16 atoms, 45 k-points, spin-polarised, 5 steps): 17 min on 16 vCPUs (AMD EPYC)"}, {"method": "r²SCAN0", "program": "our DFT code", "values": {"formation energy": -0.073}, "magnetic_order": "antiferromagnetic", "vCPU_hours": 32, "longest_run": "Our DFT code, r²SCAN0 relaxation (16 atoms, 45 k-points, spin-polarised, 6 steps): 33 min on 16 vCPUs (Intel Xeon)"}, {"method": "r²SCANh", "program": "our DFT code", "values": {"formation energy": -0.041}, "magnetic_order": "antiferromagnetic", "vCPU_hours": 28, "longest_run": "Our DFT code, r²SCANh relaxation (16 atoms, 45 k-points, spin-polarised, 5 steps): 24 min on 16 vCPUs (Intel Xeon)"}], "the RPA": [{"method": "RPA", "program": "VASP 6.6.1", "structure_from": "r²SCAN", "magnetic_order_of_its_ground_state": "antiferromagnetic", "uncertainty_of_the_calculation": {"formation energy": 0.05, "cohesive energy": 0.09}, "notes": ["In our two tests on magnetic alloys the RPA was no surer than r²SCAN.", "The RPA's orbitals, r²SCAN's and not PBEsol's, were chosen here partly because they matched measured energies and volumes slightly better, in tests that may have included this crystal."], "values": {"formation energy": 0.04, "cohesive energy": 3.68}}]}, "without_a_value": [{"methods": ["LAK in VASP", "r²SCAN in ABINIT", "r²SCAN-L in VASP", "OFR2 in VASP"], "why": "It gave no result. It was stopped before it finished."}, {"methods": ["PBE+U in our DFT code"], "why": "Our set-up doesn't run it: PBE+U's Hubbard U and elements' energies were fitted to oxides, and don't hold in an alloy."}, {"methods": ["AFQMC on cohesion, on r²SCAN in our DFT code"], "why": "Our set-up doesn't run it: As it's set up here, AFQMC walks closed shells at one k-point, so it takes only an insulator without moments, and this crystal isn't one."}, {"methods": ["diffusion Monte Carlo on cohesion, on r²SCAN in our DFT code"], "why": "Our set-up doesn't run it: As it's set up here, diffusion Monte Carlo takes only an insulator without moments, and this crystal isn't one."}]}